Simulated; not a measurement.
{"material": "amorphous Ti₁₉Nb₁₁Te₇₀ oxide", "family": "optical oxide films and glasses", "design": {"base": "Te", "second": "Ti", "second_percent": 19, "third": "Nb", "third_percent": 11, "fourth": null, "fourth_percent": 0}, "nominal_atomic_percent": {"Nb": 3.6, "O": 67.27, "Te": 22.91, "Ti": 6.22}, "method": "One cell of this glass, which learned potentials quenched from the melt and DFT then relaxed. One cell's values scatter about the glass's. Springs kept the hot anions from pairing. So fast a quench leaves more disorder than a real glass has, and the composition may really crystallise or unmix. VASP then calculated the cells in r²SCAN+rVV10 at one k-point, without spin. A cell counts as relaxed if no force is over 0.15 eV/Å. A learned potential proposes how the ions follow a strain or a field, and directions in which it slides are pinned. That can leave one cell's modulus a fifth too high. The moduli are Voigt's averages, an upper bound. Neighbours are counted within 1.32 times the cation's usual distance to its three nearest anions, and their means are over the cations. The mean bond length averages each kind of bond's median. The formation energy is from the elements' crystals and molecules, whose runs had their own cutoff and k-meshes, with no correction. The electrons' responses are plain r²SCAN's. The spectrum is of independent electrons on a finer mesh, with the empty bands raised by HSE06's shift. Tauc's line is fitted where α is 30,000 to 200,000 per cm, and no gap is given where it ends well below the cells' lowest transitions. The index is at 633 nm, from ε∞ in a finite field, with that spectrum's dispersion.", "check_against_measurements": {"summary": "Against measurements on dense films and bulk glasses of oxides and oxynitrides, this method's mean error, and its root-mean-square error in a change, were: density 1% low and 5% (45 cases); Young's modulus 18% low and 21% (29 cases); index 1% high and 3% (34 cases); dielectric constant κ 3% low and 37% (76 cases); Tauc gap 13% low and 23% (31 cases, and 1 with no value). Over amorphous materials of all sorts, they were 1% high and 2% for 50 bond lengths, and 1% high and 13% for 53 coordination numbers. No formation energy or thermal conductivity was compared.", "properties": {"density": {"bar": "met", "least_change_taken_as_resolved": "12%"}, "Young's modulus": {"bar": "missed, with an error in a change of 21% (23% among films), against a bar of 11% and 64% for predicting no change", "least_change_taken_as_resolved": "26%"}, "refractive index": {"bar": "missed, with an error in a change of 4.1% among films, against a bar of 3.5% and 19% for predicting no change", "least_change_taken_as_resolved": "7%"}, "dielectric constant κ": {"bar": "missed, with an error in a change of 37% (45% among films), against a bar of 15% and 90% for predicting no change", "least_change_taken_as_resolved": "57%"}, "Tauc gap": {"bar": "missed, with an error in a change of 23%, against a bar of 9% and 39% for predicting no change", "least_change_taken_as_resolved": "26%"}, "mean bond length": {"bar": "missed, with an error in a change of 2.7% among films, against a bar of 2% and 22% for predicting no change", "least_change_taken_as_resolved": "4%"}, "mean coordination number": {"bar": "missed, with an error in a change of 13% (15% among films), against a bar of 10% and 69% for predicting no change", "least_change_taken_as_resolved": "17%"}}}, "atoms_in_the_cell": {"Nb": 4, "O": 68, "Te": 23, "Ti": 6}, "density_g_per_cm3": 5.246, "youngs_modulus_gpa": 53.82, "mean_coordination": 4.606, "mean_bond_length_angstrom": 1.947, "formation_energy_ev_per_atom": -1.725, "bulk_modulus_gpa": 37.393, "shear_modulus_gpa": 21.355, "failures": [], "structure_from_the_learned_potential": {"cubic_cell_side_angstrom": 11.287, "positions_angstrom": {"Nb": [[6.565, 9.931, 9.747], [6.986, 0.892, 5.194], [7.264, 4.614, 5.524], [9.295, 8.108, 9.837]], "O": [[1.284, 8.283, 1.748], [6.128, 4.595, 7.398], [11.245, 4.985, 4.772], [1.788, 6.17, 6.475], [2.075, 5.709, 2.789], [4.325, 6.736, 7.443], [8.593, 1.528, 4.016], [4.131, 8.25, 4.86], [0.886, 10.648, 3.644], [10.711, 7.119, 6.302], [3.604, 10.079, 7.067], [11.203, 1.008, 10.267], [8.51, 4.504, 4.103], [8.775, 4.742, 6.753], [8.366, 0.442, 1.555], [6.212, 4.139, 10.097], [5.178, 2.258, 8.523], [3.13, 1.207, 7.885], [5.718, 4.535, 1.427], [8.539, 10.044, 10.773], [1.095, 7.737, 4.261], [3.478, 4.759, 11.112], [10.39, 8.589, 8.213], [4.553, 10.579, 9.411], [6.093, 10.021, 0.344], [10.337, 6.71, 2.589], [7.122, 2.577, 6.181], [8.53, 0.033, 5.957], [9.658, 8.68, 4.318], [10.945, 8.718, 10.701], [3.315, 10.304, 1.063], [8.301, 6.462, 9.548], [0.761, 0.937, 7.933], [6.293, 1.904, 0.75], [2.387, 8.225, 10.784], [10.492, 3.967, 2.154], [3.238, 5.08, 4.965], [3.574, 10.897, 4.176], [6.746, 0.163, 8.747], [7.505, 6.384, 2.546], [10.971, 4.19, 10.462], [10.701, 6.517, 9.423], [1.841, 10.291, 9.5], [5.57, 0.4, 6.31], [1.342, 3.273, 6.351], [5.631, 8.293, 9.247], [6.567, 10.325, 4.27], [6.132, 8.748, 6.54], [6.195, 1.576, 3.461], [5.723, 4.162, 4.419], [6.747, 6.374, 5.7], [5.221, 8.729, 2.518], [1.163, 5.958, 0.309], [1.631, 8.372, 7.748], [10.805, 10.142, 6.132], [9.682, 2.386, 8.241], [10.24, 9.589, 1.835], [7.958, 8.942, 8.728], [11.099, 4.83, 7.72], [1.817, 2.135, 3.839], [8.429, 7.778, 0.41], [8.532, 4.936, 0.737], [3.787, 2.482, 5.507], [1.946, 3.207, 9.155], [2.066, 5.82, 8.919], [11.161, 1.247, 2.045], [11.07, 1.388, 5.417], [1.343, 2.993, 0.54]], "Te": [[5.031, 3.351, 0.12], [10.749, 2.729, 0.715], [6.054, 8.507, 4.465], [1.994, 1.33, 9.464], [2.821, 9.596, 5.293], [7.617, 2.048, 2.228], [6.806, 3.153, 8.383], [1.17, 9.569, 0.115], [10.549, 3.814, 6.136], [2.524, 6.816, 1.255], [7.071, 6.162, 0.742], [3.992, 3.632, 4.003], [9.591, 8.655, 6.353], [9.681, 4.876, 9.197], [10.042, 0.042, 4.612], [3.121, 5.175, 7.415], [3.156, 9.014, 8.81], [1.936, 1.586, 5.787], [6.246, 7.192, 7.66], [10.256, 0.678, 8.606], [8.398, 9.689, 1.39], [1.627, 0.696, 2.551], [4.947, 10.501, 1.885]], "Ti": [[0.494, 6.999, 7.848], [9.251, 5.269, 2.56], [4.857, 0.463, 7.96], [10.977, 8.28, 3.106], [1.776, 4.533, 10.523], [1.477, 5.996, 4.517]]}}, "structure_relaxed_by_dft": {"cubic_cell_side_angstrom": 11.401, "positions_angstrom": {"Nb": [[6.611, 10.006, 9.823], [7.058, 0.903, 5.258], [7.334, 4.656, 5.572], [9.393, 8.233, 9.925]], "O": [[1.208, 8.318, 1.711], [6.266, 4.61, 7.493], [11.33, 5.048, 4.862], [1.816, 6.278, 6.523], [2.031, 5.781, 2.811], [4.351, 6.796, 7.524], [8.707, 1.511, 4.068], [4.185, 8.442, 4.911], [0.898, 10.757, 3.617], [10.847, 7.229, 6.352], [3.588, 10.183, 7.16], [11.351, 1.012, 10.365], [8.542, 4.535, 4.094], [8.901, 4.81, 6.72], [8.359, 0.323, 1.642], [6.372, 4.077, 10.19], [5.281, 2.259, 8.6], [3.188, 1.231, 7.986], [5.804, 4.617, 1.35], [8.553, 10.079, 10.919], [1.076, 7.786, 4.274], [3.532, 4.732, 11.108], [10.45, 8.639, 8.269], [4.625, 10.653, 9.467], [6.079, 10.06, 0.314], [10.409, 6.752, 2.674], [7.211, 2.6, 6.227], [8.632, 0.079, 6.029], [9.781, 8.762, 4.371], [11.036, 8.933, 10.745], [3.331, 10.238, 1.131], [8.442, 6.549, 9.697], [0.791, 0.957, 8.028], [6.351, 1.924, 0.838], [2.336, 8.29, 10.861], [10.583, 4.028, 2.146], [3.244, 5.162, 4.985], [3.561, 11.077, 4.348], [6.824, 0.122, 8.825], [7.599, 6.432, 2.514], [11.077, 4.283, 10.573], [10.836, 6.618, 9.524], [1.908, 10.412, 9.632], [5.63, 0.445, 6.397], [1.368, 3.347, 6.386], [5.707, 8.348, 9.306], [6.649, 10.426, 4.401], [6.168, 8.802, 6.622], [6.325, 1.568, 3.525], [5.743, 4.179, 4.516], [6.781, 6.397, 5.758], [5.348, 8.863, 2.575], [1.211, 5.987, 0.298], [1.609, 8.464, 7.914], [10.875, 10.234, 6.213], [9.831, 2.397, 8.353], [10.29, 9.628, 1.85], [8.051, 9.041, 8.823], [11.192, 4.922, 7.794], [1.816, 2.134, 3.887], [8.608, 7.812, 0.441], [8.637, 4.991, 0.716], [3.784, 2.558, 5.538], [1.92, 3.24, 9.228], [2.069, 5.878, 8.965], [11.306, 1.333, 2.062], [11.194, 1.385, 5.49], [1.35, 3.069, 0.534]], "Te": [[5.162, 3.371, 0.108], [10.888, 2.798, 0.723], [6.102, 8.633, 4.526], [2.026, 1.378, 9.525], [2.84, 9.731, 5.388], [7.74, 1.989, 2.266], [6.913, 3.141, 8.446], [1.179, 9.665, 0.091], [10.656, 3.884, 6.229], [2.477, 6.893, 1.296], [7.212, 6.234, 0.694], [4.019, 3.715, 4.054], [9.695, 8.741, 6.396], [9.821, 4.979, 9.327], [10.126, 0.075, 4.699], [3.119, 5.269, 7.468], [3.157, 9.109, 8.914], [1.957, 1.662, 5.827], [6.268, 7.256, 7.722], [10.41, 0.699, 8.719], [8.461, 9.681, 1.419], [1.625, 0.716, 2.585], [4.986, 10.565, 1.834]], "Ti": [[0.471, 7.088, 7.923], [9.308, 5.311, 2.583], [4.916, 0.473, 8.042], [11.059, 8.336, 3.137], [1.833, 4.572, 10.607], [1.453, 6.059, 4.565]]}}, "run_times": ["melt and quench on the learned potential PET-MAD-S 1.6 (with VASP's single points, to correct its pressure), 6 runs (97 to 101 atoms): 6,287 to 6,856 s each on 4 vCPUs (AMD EPYC).", "r²SCAN+rVV10 relaxation in VASP, 6 runs (97 to 101 atoms): 455 to 1,359 s each on 16 vCPUs (AMD EPYC, Intel Xeon).", "r²SCAN response to a field in VASP, 4 runs (97 to 101 atoms): 1,001 to 2,672 s each on 16 vCPUs (AMD EPYC, Intel Xeon).", "r²SCAN+rVV10 force constants in VASP, 4 runs (97 to 101 atoms): 464 to 1,013 s each on 16 vCPUs (AMD EPYC).", "r²SCAN+rVV10 elastic constants in VASP, 6 runs (97 to 101 atoms): 994 to 1,680 s each on 16 vCPUs (AMD EPYC, Intel Xeon).", "HSE06 levels in VASP, 4 runs (97 to 101 atoms): 161 to 318 s each on 16 vCPUs (AMD EPYC, Intel Xeon).", "r²SCAN optical spectrum in VASP, 4 runs (97 to 101 atoms): 341 to 917 s each on 16 vCPUs (AMD EPYC, Intel Xeon)."]}